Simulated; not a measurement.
{"formula": "C16H10F6N2O2Pd", "space_group": "P-1", "property": "relaxed structure and formation energy", "method": {"name": "r²SCAN+rVV10", "program": "dft", "known_error": "On molecular and organic crystals with hydrogen in our tests, none with a Hubbard U, it put 14 formation energies 0.1 eV per atom below their measured enthalpies, and made volumes 5% too small, on average. Its competing phases and elements may have used any of our builds. Put on one zero, their energies agreed within 0.13 meV per atom in nine of ten, but about one magnetic run in fifty ended in another state."}, "notes": ["The hull is built from a list of measured and predicted phases of these elements, in the same method. Most of those were relaxed by a learned potential and then loosely by DFT, which in a few left the potential's cell as it was.", "In our tests the cohesive energies of 22 transition metals missed by 0.4 eV per atom on average, and a compound carries its elements' errors in proportion.", "The formation energy leaves out zero-point energy, which matters with so much hydrogen.", "The cohesive energy is relative to free atoms, and not to free molecules.", "An organic compound can lie far above the hull and still keep, since its bonds change only over high barriers.", "The groups are judged by their atoms' distances, and leave out bonds to metals.", "A label such as N1 counts that element's sites, in the structure's order.", "The formation energy is relative to N₂ molecules, H₂ molecules, fcc Pd (ferromagnetic in r²SCAN+rVV10, unlike the real metal; the moments lower that metal by about 10 meV per Pd atom), graphite, O₂ molecules and F₂ molecules.", "Our list of phases has no other structure of this formula, so none was compared.", "In a crystal of molecules, the gap in r²SCAN+rVV10 was typically 35 to 45% narrower than by G₀W₀ in our tests."], "structure": {"cell": {"a": 4.888, "b": 9.667, "c": 16.136, "alpha": 99.66, "beta": 91.3, "gamma": 93.32}, "sites": [["N", "2i", 0.176, 0.902, 0.4233], ["N", "2i", 0.3102, 0.0683, 0.9286], ["H", "2i", 0.0705, 0.8436, 0.6731], ["H", "2i", 0.1293, 0.4233, 0.6223], ["H", "2i", 0.0971, 0.7806, 0.1921], ["H", "2i", 0.2469, 0.7149, 0.4627], ["H", "2i", 0.2548, 0.2728, 0.9827], ["H", "2i", 0.3266, 0.0461, 0.7115], ["H", "2i", 0.2153, 0.038, 0.2117], ["H", "2i", 0.4318, 0.3013, 0.7123], ["H", "2i", 0.3777, 0.6208, 0.0925], ["H", "2i", 0.5219, 0.772, 0.8106], ["Pd", "1a", 0, 0, 0], ["Pd", "1f", 0.5, 0, 0.5], ["C", "2i", 0.0191, 0.9698, 0.374], ["C", "2i", 0.0951, 0.3131, 0.6252], ["C", "2i", 0.0713, 0.1143, 0.3671], ["C", "2i", 0.1521, 0.5989, 0.8627], ["C", "2i", 0.1168, 0.7638, 0.4226], ["C", "2i", 0.1867, 0.758, 0.8877], ["C", "2i", 0.2033, 0.1041, 0.6743], ["C", "2i", 0.261, 0.245, 0.6747], ["C", "2i", 0.2821, 0.2016, 0.4048], ["C", "2i", 0.2642, 0.8223, 0.1587], ["C", "2i", 0.3116, 0.3509, 0.3867], ["C", "2i", 0.3907, 0.8311, 0.8546], ["C", "2i", 0.3756, 0.2076, 0.9385], ["C", "2i", 0.3283, 0.9648, 0.1694], ["C", "2i", 0.453, 0.9797, 0.8731], ["C", "2i", 0.4178, 0.7336, 0.1037], ["O", "2i", -0.0088, 0.1978, 0.058], ["O", "2i", 0.4724, 0.1792, 0.4564], ["F", "2i", 0.1099, 0.4435, 0.1604], ["F", "2i", 0.1542, 0.371, 0.3211], ["F", "2i", 0.2148, 0.5355, 0.9288], ["F", "2i", 0.3096, 0.5474, 0.7995], ["F", "2i", 0.2454, 0.4451, 0.4535], ["F", "2i", 0.4269, 0.6158, 0.6306]], "relaxed_in": "r²SCAN+rVV10", "before_relaxation": {"source": "a measured one from the Crystallography Open Database", "space_group": "P-1", "cell": {"a": 5.034, "b": 9.864, "c": 16.915, "alpha": 100.26, "beta": 92.23, "gamma": 94.34}, "sites": [["N", "2i", 0.1872, 0.8952, 0.4268], ["N", "2i", 0.2927, 0.0642, 0.9298], ["H", "2i", 0.0213, 0.8714, 0.669], ["H", "2i", 0.1202, 0.4101, 0.6099], ["H", "2i", 0.1751, 0.797, 0.1867], ["H", "2i", 0.2254, 0.72, 0.4642], ["H", "2i", 0.2768, 0.2611, 0.9754], ["H", "2i", 0.2777, 0.0822, 0.704], ["H", "2i", 0.288, 0.029, 0.2032], ["H", "2i", 0.3715, 0.3136, 0.7], ["H", "2i", 0.4035, 0.6484, 0.0954], ["H", "2i", 0.4515, 0.7773, 0.8226], ["Pd", "1a", 0, 0, 0], ["Pd", "1f", 0.5, 0, 0.5], ["C", "2i", 0.0393, 0.9538, 0.3752], ["C", "2i", 0.083, 0.3184, 0.6151], ["C", "2i", 0.0956, 0.0951, 0.3654], ["C", "2i", 0.1178, 0.6046, 0.8684], ["C", "2i", 0.123, 0.7611, 0.4296], ["C", "2i", 0.1601, 0.7602, 0.8922], ["C", "2i", 0.1731, 0.1242, 0.6704], ["C", "2i", 0.2334, 0.2615, 0.6675], ["C", "2i", 0.2964, 0.1822, 0.4004], ["C", "2i", 0.3092, 0.8313, 0.1576], ["C", "2i", 0.3238, 0.3269, 0.38], ["C", "2i", 0.3508, 0.8296, 0.8596], ["C", "2i", 0.3645, 0.2011, 0.9385], ["C", "2i", 0.3785, 0.9689, 0.1672], ["C", "2i", 0.4182, 0.9762, 0.8752], ["C", "2i", 0.4437, 0.7435, 0.1032], ["O", "2i", 0.0034, 0.1944, 0.0547], ["O", "2i", 0.4807, 0.1659, 0.4504], ["F", "2i", 0.1317, 0.4367, 0.1573], ["F", "2i", 0.1662, 0.3445, 0.3208], ["F", "2i", 0.1692, 0.5421, 0.9291], ["F", "2i", 0.2642, 0.552, 0.8104], ["F", "2i", 0.2867, 0.4222, 0.4401], ["F", "2i", 0.4372, 0.6448, 0.644]]}}, "values": {"formation_energy_eV_per_atom": -0.468, "energy_above_hull_meV_per_atom": 297, "cohesive_energy_eV_per_atom": 5.11, "band_gap_eV": 2.27, "gap_is_direct": false, "least_direct_gap_eV": 2.3, "density_g_per_cm3": 2.14, "volume_Å3_per_atom": 10.13, "magnetic_order": "none", "covalent_groups_of_non_metals_per_formula_unit": {"C8H5F3NO": 2}, "dimensions_of_bonding": 0, "is_polar": false, "nearest_neighbours_Å": {"H–C": 1.08, "C–O": 1.29, "C–F": 1.34, "N–C": 1.35, "Pd–O": 1.99}, "neighbours": {"N1 and N2": "2 C at 1.35 to 1.36 Å (118 to 119° apart) and 1 Pd at 2.07 Å", "H1, H2, H3, H4, H5, H6, H7, H8, H9 and H10": "1 C at 1.08 Å", "Pd1 and Pd2": "2 O at 1.99 Å and 2 N at 2.07 Å [PdO₂N₂ square]", "C1 and C15": "1 N at 1.36 Å and 2 C at 1.41 to 1.43 Å", "C2, C3, C7, C8, C10, C12, C14 and C16": "1 H at 1.08 Å and 2 C at 1.36 to 1.43 Å (C–C–C 118 to 126°)", "C4 and C11": "3 F at 1.34 to 1.35 Å and 1 C at 1.52 Å", "C5 and C13": "1 H at 1.08 Å, 1 N at 1.35 Å and 1 C at 1.38 Å (N–C–C 124°)", "C6 and C9": "1 O at 1.29 Å and 2 C at 1.36 to 1.52 Å", "O1 and O2": "1 C at 1.29 Å and 1 Pd at 1.99 Å (C–O–Pd 124°)", "F1, F2, F3, F4, F5 and F6": "1 C at 1.34 to 1.35 Å"}, "lowest_mixture_of_other_formulas": [{"formula": "NH4(HF)3F", "space_group": "R3c", "share_of_atoms": 0.463, "formation_energy_eV_per_atom": -1.365, "structure_is_from": "the Materials Project"}, {"formula": "C", "share_of_atoms": 0.404}, {"formula": "CO2", "space_group": "Pa-3", "share_of_atoms": 0.081, "formation_energy_eV_per_atom": -1.384, "structure_is_from": "the Materials Project"}, {"formula": "Pd", "share_of_atoms": 0.027}, {"formula": "N2", "space_group": "P4_2/mnm", "share_of_atoms": 0.015, "formation_energy_eV_per_atom": -0.047, "structure_is_from": "the Materials Project"}, {"formula": "CF4", "space_group": "C2/c", "share_of_atoms": 0.01, "formation_energy_eV_per_atom": -2.036, "structure_is_from": "the Materials Project"}], "energy_above_that_mixture_meV_per_atom": 297}, "measured": ["Measured at an unlisted temperature: a = 5.034 Å, b = 9.864 Å, c = 16.915 Å, α = 100.26°, β = 92.23° and γ = 94.34° (Inorganic Chemistry, 2012; COD 4327861). The relaxed volume is 8.9% smaller. In the measured cell, the relaxed fractional coordinates put the farthest atom 0.48 Å from its measured place. One C atom's 3 nearest F in the measured crystal lie at a mean of 1.30 Å, and in the relaxed one the same atoms lie at a mean of 1.35 Å. Either the calculation or the measurement may be at fault, since published coordinates are often much less sure than the cell."], "notes_on_the_results": {"notes": ["DFT reaches this structure both by itself and after a learned potential has taken the relaxation's first steps. No distortion of lower symmetry was looked for, except any that an order of spins or orbitals brings, so the crystal may be unstable against one.", "Its volume ends 9% smaller than in the measured structure from which it began. The calculation leaves out thermal and zero-point expansion.", "The strongest bonds, judged by their lengths, form separate PdC₁₆O₂N₂H₁₀F₆ groups, and the shortest contact between those is H–F at 2.28 Å. Between atoms other than H it is F–F at 2.80 Å.", "No moments survive from a start with parallel spins.", "The band gap is indirect, from the zone-boundary point k = (0.5, −0.5, 0.5) to Γ. The least direct gap lies at the zone-boundary point k = (0.5, −0.5, 0.5). Here k is in the reciprocal axes of the conventional cell."]}, "run_times": {"relaxation_and_ground_state": ["The learned potential PET-MAD, first guess at the structure, which DFT may not use (74 atoms): 60 s on 4 vCPUs (AMD EPYC).", "r²SCAN+rVV10 single point, 2 runs (74 atoms, 12 k-points, spin-polarised): 10 to 52 s each on 16 vCPUs.", "r²SCAN+rVV10 relaxation, 4 runs (74 atoms): from 26 s (16 k-points, 2 steps) to 62 s (12 k-points, 15 steps) on 16 vCPUs (Intel Xeon), summing to 2.9 min.", "r²SCAN+rVV10 single point with band energies, 2 runs (74 atoms, 16 k-points): 19 s (bands at 37 k-points) and 25 s (bands at 57 k-points) on 16 vCPUs.", "Together these used 79 vCPU-minutes."]}}